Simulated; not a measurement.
{"formula": "Ag2RhBr6", "space_group": "P-31m", "property": "relaxed structure and formation energy", "method": {"name": "r²SCAN+rVV10", "program": "dft", "known_error": "On layered crystals in our tests, it missed measured formation enthalpies by 0.08 eV per atom and volumes by 1.9% on average. Its competing phases and elements may have used any of our builds. Put on one zero, their energies agreed within 0.13 meV per atom in nine of ten, but about one magnetic run in fifty ended in another state."}, "notes": ["A learned potential took the relaxation's first steps, and DFT finished it. No distortion of lower symmetry was looked for, except any that an order of spins or orbitals brings, so the crystal may be unstable against one.", "The hull is built from a list of measured and predicted phases of these elements, in the same method. Most of those were relaxed by a learned potential and then loosely by DFT, which in a few left the potential's cell as it was.", "In our tests the cohesive energies of 22 transition metals missed by 0.4 eV per atom on average, and a compound carries its elements' errors in proportion.", "The states at the Fermi level are averaged over about 0.1 eV.", "The formation energy is relative to fcc Ag, fcc Rh and solid Br₂.", "Our list of phases has no other structure of this formula, so none was compared.", "Without a U, r²SCAN+rVV10 can turn an insulating oxide or halide with moments into a metal.", "r²SCAN+rVV10 can give a metal moments that are too large, or that the real one lacks, and can choose the wrong order."], "caution": "Some of these results are doubtful; see the notes after them.", "values": {"formation_energy_eV_per_atom": -0.431, "energy_above_hull_meV_per_atom": 26, "cohesive_energy_eV_per_atom": 2.77, "band_gap_eV": 0.0, "states_at_fermi_level_per_eV_per_atom": 0.84, "unenhanced_sommerfeld_coefficient_mJ_per_K2_per_mol_of_atoms": 1.98, "density_g_per_cm3": 5.55, "volume_Å3_per_atom": 26.51, "magnetic_order": "ferromagnetic", "kind_of_order_is_decided_in_this_method": false, "net_moment_μB_per_formula_unit": 0.89, "dimensions_of_bonding": 2, "is_polar": false, "nearest_neighbours_Å": {"Rh–Br": 2.49, "Ag–Br": 2.79}, "neighbours": {"Ag": "6 Br at 2.79 Å [AgBr₆ octahedron, angles 79 to 95°]", "Rh": "6 Br at 2.49 Å [RhBr₆ octahedron]", "Br": "1 Rh at 2.49 Å and 2 Ag at 2.79 Å"}, "shortest_distances_of_other_pairs_Å": {"Ag–Ag": 3.9, "Ag–Rh": 3.9}, "lowest_mixture_of_other_formulas": [{"formula": "Ag3Br4", "space_group": "C2/m", "share_of_atoms": 0.518, "formation_energy_eV_per_atom": -0.397, "structure_is_by_analogy": true}, {"formula": "RhBr3", "space_group": "C2/m", "share_of_atoms": 0.444, "formation_energy_eV_per_atom": -0.563, "structure_is_from": "the Materials Project"}, {"formula": "Br2", "share_of_atoms": 0.037}], "energy_above_that_mixture_meV_per_atom": 26}, "structure": {"cell": {"a": 6.761, "c": 6.028}, "sites": [["Ag", "2c", "1/3", "2/3", 0], ["Rh", "1a", 0, 0, 0], ["Br", "6k", 0.2984, 0, 0.2417]], "relaxed_in": "r²SCAN+rVV10", "before_relaxation": {"source": "a calculated one, made by putting other elements into a structure from the Materials Project or the Crystallography Open Database and relaxing it with the learned potential PET-OMat", "space_group": "P-31m", "cell": {"a": 6.928, "c": 6.689}, "sites": [["Ag", "2c", "1/3", "2/3", 0], ["Rh", "1a", 0, 0, 0], ["Br", "6k", 0.2946, 0, 0.216]]}}, "notes_on_the_results": {"notes": ["Through its 6 Br, Ag shares edges with 3 Ag and 3 Rh. Through its 6 Br, Rh shares edges with 6 Ag.", "The strongest bonds, judged by their lengths, form layers, and the shortest contact between those is Br–Br at 3.71 Å.", "The magnetic order is undecided, since the lowest states are too close to rank with confidence."]}, "run_times": {"relaxation_and_ground_state": ["r²SCAN+rVV10 single point, 5 runs (9 atoms): from 8 s (150 k-points, light settings) to 28 s (150 k-points, spin-polarised, light settings) on 4 vCPUs (Intel Xeon), summing to 85 s.", "r²SCAN+rVV10 single point, 3 runs (18 atoms, 75 k-points, spin-polarised, light settings): 7 to 12 s each on 16 vCPUs, summing to 26 s.", "r²SCAN+rVV10 relaxation, 3 runs (9 atoms): from 15 s (8×8×8 k-mesh, 5 steps) to 24 s (8×8×8 k-mesh, spin-polarised, 2 steps) on 16 vCPUs (Intel Xeon), summing to 60 s.", "r²SCAN+rVV10 single point with band energies, 3 runs (9 atoms, 8×8×8 k-mesh, spin-polarised): from 11 s (bands at 37 k-points) to 22 s (bands at 135 k-points) on 16 vCPUs, summing to 53 s.", "Together these used 43 vCPU-minutes."]}}